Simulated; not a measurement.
{"material": "P2₁/m MoTe₂(001) on P6₃/mcm Sc₅Si₃(10-11)", "family": "joints between two conductors", "design": {"substrate": "Sc5Si3", "film": "MoTe2 P2_1/m", "fit": 1}, "method": "One abrupt interface between two stoichiometric slabs in vacuum, at 0 K, with the film strained to the substrate. Indices are on the axes of each space group's standard setting. Each crystal was relaxed beforehand in r²SCAN+rVV10 in VASP. The learned potential PET-MAD ranked its faces and endings, and with D3 chose the arrangement, and but for magnetic metals and some other magnets set the film's thinning and inner displacements and each slab's far face, which DFT holds as they are. r²SCAN+rVV10 in our DFT code (PAW, 480 eV, dipole correction) relaxed up to 6 Å on each side of the interface, and the same atoms of each slab alone, for up to three pairs of endings. The values are those of the pair with the highest work of separation less the cost of its two cuts, which is the potential's less what the bare slabs gain in DFT.", "check_against_measurements": {"summary": "The works were compared with published values for 30 pairs. The 6 pairs of solid elements, whose values rest on estimated surface energies, were 0.27 J/m² off (root mean square), but the 24 of a metal on a carbide, nitride or boride, mostly measured as liquid drops and then raised by 28% (the median by which the solid metals' calculated surface energies exceed their liquids' measured surface tensions), were 1.3 J/m² too high on average, and their differences hardly beat predicting none (1.15 against 1.26 J/m²). The work functions of 41 faces, nearly all of elements, were 0.31 eV off, and 0.11 eV too low on average. Works between other compounds, and the distance, are unchecked. About a fifth of the library was added after this comparison: most of its magnets, ordered alloys and semimetals, every crystal of over 24 atoms, and those with Pr, Nd or a noble gas.", "properties": {"work of separation": {"bar": "missed, with an error in a change of 1.18 J/m², against a bar of 0.45 and 1.44 for predicting no change", "least_change_taken_as_resolved": "1.45 J/m²"}, "contact potential": {"bar": "missed, with an error in a change of 0.41 eV, against a bar of 0.30 and 0.82 for predicting no change", "least_change_taken_as_resolved": "0.45 eV"}}}, "warnings": ["Nothing tests how far the two crystals would react in time, or whether this interface could be grown. Other faces, endings or oxygen contents can give very different values."], "caution": "Some of these results are doubtful; see the notes after them.", "substrate": {"formula": "Sc5Si3", "space_group": "P6_3/mcm", "lattice_lengths_A": [7.882, 7.882, 5.826], "face": "(10-11)", "cells_in_the_ending": 1, "outer_planes_before_relaxing": "Sc, ScSi at 0.7 Å, ScSi at 1.1 Å, ScSi at 1.6 Å (the cut goes through a plane of Sc₂, and leaves it partly filled, with Sc)", "on_the_relaxed_bare_face": "each element's outermost atom lies at a depth of 0.0 Å for Sc and 0.4 Å for Si", "bare_work_function_eV": 3.35}, "film": {"formula": "MoTe2", "space_group": "P2_1/m", "lattice_lengths_A": [6.331, 3.497, 14.167], "face": "(001)", "cells_in_the_ending": 1, "outer_planes_before_relaxing": "Te, Te at 0.6 Å, Mo₂ at 2.1 Å", "on_the_relaxed_bare_face": "each element's outermost atom lies at a depth of 0.0 Å for Te and 1.9 Å for Mo", "note": "The lattice lengths are the unstrained crystal's, and the bare levels the strained film's.", "bare_work_function_eV": 4.72}, "fit": "6 cells of MoTe₂(001) on 2 of Sc₅Si₃(10-11), with [1-20] along [11-2-3], in 141.5 Å² and 168 atoms; the film is strained by +3.9% and +2.5% in the plane and −4.2% along its normal", "values": {"work_of_separation_J_per_m2": 1.38, "shortest_distance_across_A": 2.63, "contact_potential_eV": 1.37}, "standard_errors": {"work_of_separation_J_per_m2": 0.01, "contact_potential_eV": 0.02}, "definitions": {"work_of_separation_J_per_m2": "The energy to part the interface into two relaxed slabs, with the film still strained.", "shortest_distance_across_A": "The shortest distance between an atom of the substrate and one of the film.", "contact_potential_eV": "The film's work function less the substrate's, on the bare faces that join.", "standard_errors": "Rough allowances for tied endings, a field in a slab, charge in r²SCAN's bands or a semimetal's gap on the k-mesh. They aren't statistical, and leave out the method's own error."}, "search": ["the learned potential PET-MAD, with D3's dispersion, relaxed 96 placings of 6 pairs of endings, and has a work of separation of 1.56 J/m² for this one", "Sc₅Si₃ ends, before relaxing and in one cell of its face, in Sc, ScSi at 0.7 Å, ScSi at 1.1 Å, ScSi at 1.6 Å (the cut goes through a plane of Sc₂, and leaves it partly filled, with Sc)", "MoTe₂ ends, before relaxing and in one cell of its face, in Te, Te at 0.6 Å, Mo₂ at 2.1 Å"], "other_endings": ["in the same DFT with MoTe₂ ending in another arrangement of the same planes, which ranks 0.01 J/m² behind: contact potential +1.40 eV and work of separation 1.36 J/m², with a bare work function of 4.75 eV for MoTe₂ and Te–Si nearest across (its joined cell's furthest atom, of Si, moved 0.72 Å)", "in the same DFT with Sc₅Si₃ ending in ScSi, Sc₂ at 0.7 Å, ScSi at 1.4 Å, ScSi at 1.8 Å and MoTe₂ ending in another arrangement of the same planes, which ranks 0.10 J/m² behind: contact potential +1.41 eV and work of separation 1.29 J/m², with a bare work function of 3.34 eV for Sc₅Si₃, a bare work function of 4.75 eV for MoTe₂ and Te–Si nearest across (its joined cell's furthest atom, of Te, moved 1.19 Å)", "another pair of endings ties with the first, in this ranking or in the potential's alone, so its values could have come first"], "bonding": "shortest distance across 2.63 Å (Te–Si, the film's atom first); contacts within 1.17 times their covalent radii and 0.7 Å of both atoms' shortest: Te–Si 0.7 per nm² at 2.63 Å, Te–Sc 14.1 per nm² at 2.74–3.43 Å", "structure": {"cell_A": [[-3.941, 8.974, 0.0], [-11.823, -8.974, 0.0], [0.0, 0.0, 38.4]], "symbols": "Sc Si Sc Sc Si Sc Si Sc Sc Si Sc Sc Si Sc Si Sc Sc Si Sc Sc Si Sc Si Sc Sc Si Sc Sc Si Sc Si Sc Sc Si Sc Sc Si Sc Si Sc Sc Si Sc Sc Si Sc Si Sc Sc Si Sc Sc Si Sc Si Sc Sc Si Sc Sc Si Sc Si Sc Sc Si Sc Sc Si Sc Si Sc Sc Si Sc Sc Si Sc Si Sc Sc Si Sc Sc Si Sc Si Sc Sc Si Sc Sc Si Sc Si Sc Te Te Mo Mo Te Te Te Te Mo Mo Te Te Te Te Mo Mo Te Te Te Te Mo Mo Te Te Te Te Mo Mo Te Te Te Te Mo Mo Te Te Te Te Mo Mo Te Te Te Te Mo Mo Te Te Te Te Mo Mo Te Te Te Te Mo Mo Te Te Te Te Mo Mo Te Te Te Te Mo Mo Te Te", "substrate_atoms": 96, "positions_from_the_learned_potential_A": [[-4.88, 4.5, 6.77], [-2.5, 5.49, 7.15], [-4.08, 7.79, 7.26], [-5.92, 1.34, 7.81], [-0.73, 1.44, 7.66], [-11.95, -4.82, 7.84], [-10.25, -2.61, 8.12], [-2.95, 2.66, 8.7], [-12.8, -1.8, 8.79], [-5.48, 3.47, 9.33], [-3.91, 5.87, 9.51], [-9.92, -0.46, 9.78], [-14.93, -0.44, 9.79], [-11.83, -6.71, 10.21], [-13.36, -4.39, 10.28], [-4.91, 0.77, 10.92], [-10.85, -3.61, 10.92], [-2.39, 1.58, 11.54], [-3.94, 3.93, 11.67], [-13.73, -2.36, 12.02], [-4.77, 6.62, 12.02], [-11.82, -8.65, 12.39], [-6.33, 2.68, 12.49], [-10.87, -1.1, 13.09], [-12.78, -5.5, 13.17], [-13.38, -0.31, 13.77], [-3.94, 2.05, 13.87], [-9.94, -4.2, 14.2], [-3.09, 4.74, 14.15], [-3.94, 7.42, 14.6], [-1.53, 0.81, 14.68], [-12.77, -2.98, 15.32], [-6.9, 1.59, 15.38], [-10.22, -2.31, 16.22], [-3.93, 0.03, 15.94], [-1.84, 2.86, 16.45], [-4.69, 2.63, 16.68], [-3.86, 5.34, 16.68], [-14.23, -1.07, 16.94], [-10.87, -4.83, 17.56], [-8.89, -0.17, 17.6], [-13.37, -3.94, 18.01], [-11.85, -1.65, 18.6], [-5.87, 1.06, 18.8], [-3.27, 1.13, 18.25], [-3.67, 3.53, 19.25], [-9.43, -2.77, 18.61], [-3.09, 6.88, 19.48], [-8.82, -4.48, 6.77], [-6.44, -3.49, 7.15], [-8.02, -1.19, 7.26], [-13.81, 1.34, 7.81], [-8.62, 1.44, 7.66], [-8.01, 4.16, 7.84], [-6.31, 6.37, 8.12], [-10.83, 2.66, 8.7], [-4.92, -1.8, 8.79], [-9.42, -5.5, 9.33], [-7.85, -3.1, 9.51], [-2.04, -0.46, 9.78], [-7.05, -0.44, 9.79], [-7.88, 2.27, 10.21], [-9.42, 4.59, 10.28], [-12.79, 0.77, 10.92], [-6.91, 5.36, 10.92], [-10.27, 1.58, 11.54], [-7.88, -5.04, 11.67], [-5.85, -2.36, 12.02], [-8.71, -2.36, 12.02], [-7.88, 0.32, 12.39], [-10.27, -6.3, 12.49], [-2.99, -1.1, 13.09], [-8.83, 3.47, 13.17], [-5.5, -0.31, 13.77], [-11.82, 2.05, 13.87], [-5.98, 4.76, 14.15], [-7.05, -4.23, 14.17], [-7.92, -1.54, 14.63], [-9.42, 0.8, 14.7], [-4.92, -2.99, 15.32], [-10.84, -7.37, 15.36], [-6.31, 6.68, 16.0], [-11.81, 0.0, 16.0], [-9.78, 2.84, 16.48], [-8.67, -6.33, 16.67], [-7.8, -3.59, 16.7], [-6.37, -1.01, 16.94], [-6.94, 4.13, 17.47], [-1.0, -0.23, 17.45], [-5.54, -4.02, 18.13], [-4.02, -1.72, 18.28], [-13.95, 1.01, 18.66], [-11.22, 1.21, 18.29], [-7.91, -5.22, 19.26], [-5.55, 6.21, 18.45], [-6.93, -2.08, 19.55], [-9.55, -3.3, 31.63], [-13.17, 1.9, 31.03], [-7.62, -3.42, 29.72], [-10.21, -4.87, 29.54], [-8.61, -1.22, 28.26], [-8.28, -5.0, 27.64], [-6.76, -1.47, 24.68], [-9.69, -3.59, 24.45], [-8.86, -1.2, 22.9], [-8.93, -5.69, 22.85], [-7.68, -3.49, 21.78], [-10.61, -5.74, 20.65], [-3.64, 1.18, 31.63], [-7.25, 6.39, 31.03], [-1.71, 1.07, 29.72], [-4.3, -0.38, 29.54], [-2.7, 3.27, 28.26], [-2.37, -0.51, 27.64], [-12.64, -5.85, 24.88], [-3.82, 0.77, 24.2], [-2.57, 3.0, 22.89], [-2.58, -1.35, 22.89], [-1.71, 0.93, 21.31], [-4.59, -1.14, 21.03], [-12.83, -1.81, 31.63], [-12.51, -5.58, 31.03], [-10.9, -1.93, 29.72], [-13.49, -3.37, 29.54], [-11.89, 0.28, 28.26], [-11.57, -3.5, 27.64], [-9.97, 0.11, 24.95], [-12.93, -2.26, 24.25], [-11.74, 0.06, 22.99], [-11.68, -4.41, 22.81], [-10.95, -2.04, 21.41], [-13.8, -4.04, 21.2], [-6.92, 2.68, 31.63], [-6.6, -1.09, 31.03], [-4.99, 2.56, 29.72], [-7.58, 1.12, 29.54], [-5.98, 4.76, 28.26], [-5.65, 0.98, 27.64], [-4.11, 4.45, 24.76], [-7.01, 2.3, 24.45], [-6.26, 4.7, 23.05], [-6.26, 0.25, 22.71], [-5.09, 2.57, 21.59], [-8.13, 0.3, 20.65], [-4.29, 8.66, 31.63], [-3.97, 4.89, 31.03], [-14.19, -0.43, 29.72], [-4.95, 7.1, 29.54], [-11.23, -7.2, 28.26], [-14.85, -2.01, 27.64], [-13.37, 1.49, 24.74], [-4.43, 8.42, 24.46], [-11.5, -7.19, 22.89], [-3.6, 6.33, 22.96], [-14.16, -0.36, 21.61], [-5.4, 6.14, 21.04], [-10.2, 4.18, 31.63], [-9.88, 0.41, 31.03], [-8.28, 4.06, 29.72], [-10.86, 2.61, 29.54], [-5.32, -2.72, 28.26], [-8.94, 2.48, 27.64], [-7.4, 6.12, 24.98], [-10.33, 3.7, 24.24], [-5.18, -2.95, 22.95], [-9.05, 1.57, 22.86], [-8.27, 3.94, 21.4], [-11.16, 1.86, 21.22]], "relaxed_positions_A": [[-4.88, 4.5, 6.77], [-2.5, 5.49, 7.15], [-4.08, 7.79, 7.26], [-5.92, 1.34, 7.81], [-0.73, 1.44, 7.66], [-11.95, -4.82, 7.84], [-10.25, -2.61, 8.12], [-2.95, 2.66, 8.7], [-12.8, -1.8, 8.79], [-5.48, 3.47, 9.33], [-3.91, 5.87, 9.51], [-9.92, -0.46, 9.78], [-14.93, -0.44, 9.79], [-11.83, -6.71, 10.21], [-13.36, -4.39, 10.28], [-4.91, 0.77, 10.92], [-10.85, -3.61, 10.92], [-2.39, 1.58, 11.54], [-3.94, 3.93, 11.67], [-13.73, -2.36, 12.02], [-4.77, 6.62, 12.02], [-11.82, -8.65, 12.39], [-6.33, 2.68, 12.49], [-10.87, -1.1, 13.09], [-12.78, -5.5, 13.17], [-13.38, -0.31, 13.77], [-3.94, 2.05, 13.87], [-9.93, -4.2, 14.21], [-3.1, 4.77, 14.13], [-3.96, 7.43, 14.63], [-1.54, 0.82, 14.68], [-12.78, -3.0, 15.33], [-6.91, 1.57, 15.42], [-10.22, -2.33, 16.28], [-3.91, 0.0, 15.96], [-1.86, 2.86, 16.47], [-4.68, 2.6, 16.74], [-3.88, 5.27, 16.64], [-14.22, -1.13, 16.97], [-10.9, -4.85, 17.59], [-8.88, -0.14, 17.62], [-13.4, -3.88, 18.0], [-11.84, -1.64, 18.67], [-5.9, 1.03, 18.79], [-3.26, 1.14, 18.3], [-3.68, 3.57, 19.25], [-9.43, -2.79, 18.61], [-3.14, 6.82, 19.48], [-8.82, -4.48, 6.77], [-6.44, -3.49, 7.15], [-8.02, -1.19, 7.26], [-13.81, 1.34, 7.81], [-8.62, 1.44, 7.66], [-8.01, 4.16, 7.84], [-6.31, 6.37, 8.12], [-10.83, 2.66, 8.7], [-4.92, -1.8, 8.79], [-9.42, -5.5, 9.33], [-7.85, -3.1, 9.51], [-2.04, -0.46, 9.78], [-7.05, -0.44, 9.79], [-7.88, 2.27, 10.21], [-9.42, 4.59, 10.28], [-12.79, 0.77, 10.92], [-6.91, 5.36, 10.92], [-10.27, 1.58, 11.54], [-7.88, -5.04, 11.67], [-5.85, -2.36, 12.02], [-8.71, -2.36, 12.02], [-7.88, 0.32, 12.39], [-10.27, -6.3, 12.49], [-2.99, -1.1, 13.09], [-8.83, 3.47, 13.17], [-5.5, -0.31, 13.77], [-11.82, 2.05, 13.87], [-5.98, 4.77, 14.15], [-7.05, -4.19, 14.14], [-7.94, -1.53, 14.65], [-9.43, 0.82, 14.71], [-4.94, -2.98, 15.34], [-10.85, -7.39, 15.38], [-6.3, 6.66, 16.05], [-11.81, -0.04, 16.01], [-9.8, 2.84, 16.48], [-8.68, -6.34, 16.71], [-7.81, -3.64, 16.68], [-6.36, -1.02, 16.96], [-6.99, 4.09, 17.48], [-1.01, -0.21, 17.46], [-5.56, -4.02, 18.15], [-4.03, -1.73, 18.33], [-13.99, 1.03, 18.65], [-11.28, 1.24, 18.28], [-7.89, -5.25, 19.26], [-5.57, 6.17, 18.45], [-6.93, -2.1, 19.57], [-9.55, -3.27, 31.68], [-13.17, 1.93, 31.09], [-7.62, -3.39, 29.78], [-10.21, -4.84, 29.6], [-8.61, -1.19, 28.32], [-8.28, -4.97, 27.7], [-6.76, -1.55, 24.72], [-9.73, -3.59, 24.49], [-8.85, -1.22, 22.97], [-8.89, -5.72, 22.96], [-7.65, -3.51, 21.81], [-10.58, -5.71, 20.72], [-3.64, 1.21, 31.68], [-7.25, 6.42, 31.09], [-1.71, 1.1, 29.78], [-4.3, -0.35, 29.6], [-2.7, 3.3, 28.32], [-2.37, -0.48, 27.7], [-12.73, -5.97, 24.83], [-3.91, 0.74, 24.22], [-2.98, 3.18, 22.98], [-2.52, -1.34, 22.95], [-1.68, 1.02, 21.57], [-4.59, -1.14, 21.1], [-12.83, -1.78, 31.68], [-12.51, -5.55, 31.09], [-10.9, -1.9, 29.78], [-13.49, -3.34, 29.6], [-11.89, 0.31, 28.32], [-11.57, -3.47, 27.7], [-9.99, 0.05, 25.01], [-12.98, -2.26, 24.31], [-11.89, 0.16, 23.1], [-11.74, -4.44, 22.87], [-11.0, -2.01, 21.54], [-13.85, -4.07, 21.25], [-6.92, 2.71, 31.68], [-6.6, -1.06, 31.09], [-4.99, 2.59, 29.78], [-7.58, 1.14, 29.6], [-5.98, 4.79, 28.32], [-5.65, 1.01, 27.7], [-4.09, 4.59, 25.0], [-7.0, 2.28, 24.48], [-6.01, 4.63, 23.13], [-6.33, 0.21, 22.77], [-5.2, 2.5, 21.52], [-8.2, 0.28, 20.68], [-4.29, 8.69, 31.68], [-3.97, 4.92, 31.09], [-14.19, -0.4, 29.78], [-4.95, 7.13, 29.6], [-11.23, -7.17, 28.32], [-14.85, -1.98, 27.7], [-13.3, 1.54, 24.98], [-4.37, 8.46, 24.49], [-11.18, -7.21, 23.0], [-3.61, 6.31, 23.0], [-14.14, -0.38, 21.47], [-5.42, 6.14, 21.07], [-10.2, 4.2, 31.68], [-9.88, 0.44, 31.09], [-8.28, 4.09, 29.78], [-10.86, 2.64, 29.6], [-5.32, -2.69, 28.32], [-8.94, 2.51, 27.7], [-7.33, 6.08, 25.0], [-10.31, 3.68, 24.35], [-5.13, -2.98, 23.0], [-9.08, 1.54, 22.95], [-8.24, 3.89, 21.56], [-11.14, 1.92, 21.32]], "largest_force_eV_per_A": 0.051}, "notes_on_the_results": {"warnings": ["MoTe₂ has few states at its Fermi level, which its faces, strain or doping can therefore move, and it's calculated without spin–orbit coupling.", "In the joined cell, through much of the slab of MoTe₂, some distances between neighbours have changed by about 0.4 Å beyond any strain, so it may no longer have the structure that is named."]}, "run_times": ["structure search with the learned potential PET-MAD and D3 (168 atoms): 359 s on 16 vCPUs (AMD EPYC).", "r²SCAN+rVV10 relaxation of a slab in our DFT code, 7 runs (72 to 168 atoms): 90 to 1,147 s each on 16 vCPUs (Intel Xeon).", "r²SCAN+rVV10 single point of a slab in our DFT code, 3 runs (168 atoms): 346 to 632 s each on 60 vCPUs (AMD EPYC, Intel Xeon).", "r²SCAN+rVV10 single point of a slab in our DFT code, 4 runs (72 to 96 atoms): 170 to 400 s each on 16 vCPUs (Intel Xeon)."]}